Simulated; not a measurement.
{"formula": "CdSiN2", "space_group": "Pna2_1", "property": "refractive index and optical absorption", "method": {"name": "r²SCAN by independent particles, moved to HSE06's gap, without excitons, local fields, phonons or spin–orbit coupling", "program": "dft", "known_error": "In our tests on 54 crystals with direct gaps over 1.2 eV, it missed the refractive index measured below the gap by 3% on average, while Abbe numbers were about a quarter too high, and absorption near the edge was often only half the measured."}, "notes": ["The onsets share the error of HSE06's gap. In our tests on 150 semiconductors to which it gave 1 to 4 eV, HSE06 missed the measured gap by 0.3 eV on average, and was up to about 1 eV too narrow in ionic ones.", "The remaining notes are on the crystal's structure and ground state.", "The gap in r²SCAN is typically 20 to 30% too narrow, by our tests."], "caution": "The crystal's structure or ground state is in some doubt; see the notes after the results.", "structure": {"cell": {"a": 5.379, "b": 6.714, "c": 5.25}, "sites": [["Cd", "4a", 0.0756, 0.1241, 0], ["Si", "4a", 0.0628, 0.6248, 0.0036], ["N", "4a", 0.0375, 0.5801, 0.3303], ["N", "4a", 0.1244, 0.1696, 0.4274]], "relaxed_in": "r²SCAN", "starting_structure": "a calculated one from the Alexandria database"}, "values": {"refractive_index_at_long_wavelengths": 2.21, "electronic_permittivity": 4.88, "refractive_index_at_589_nm": 2.27, "refractive_index_at_589_nm_by_polarisation": {"along a": 2.23, "along b": 2.31, "along c": 2.29}, "birefringence_at_long_wavelengths": 0.066, "birefringence_at_589_nm": 0.078, "abbe_number": 26, "onset_of_direct_absorption_at_1_per_μm_eV": 3.79, "onset_above_band_gap_eV": 0.99, "onset_of_direct_absorption_at_10_per_μm_eV": 4.45, "direct_absorption_at_589_nm_per_μm": 0, "efficiency_of_an_ideal_solar_cell_0.5_μm_thick_by_direct_absorption_percent": 0.3}, "ground_state": {"method": "r²SCAN", "program": "dft", "energy_above_hull_meV_per_atom": 17, "magnetic_order": "none"}, "notes_on_the_results": {"notes": ["Every transition is moved up by 0.84 eV, which makes the least direct gap 3.34 eV, as in HSE06. The band gap in HSE06 is 2.81 eV, and without phonons nothing is absorbed between the two.", "The transition across r²SCAN's least direct gap, at Γ, is forbidden or nearly so: its Kane energy 2|p|²/m is under 0.01 eV. The first transition at that point whose mean Kane energy is 1 eV or more lies 0.40 eV higher.", "Direct absorption that is under 1 per μm, but can still matter in a thick piece, begins at the least direct gap of 3.34 eV.", "Some polarisation reaches 1 per μm at 3.74 eV, and at 3.84 eV all of them do, a spread of 0.10 eV. By axis, it is first reached at 3.74 eV along a, 3.84 eV along b and 3.82 eV along c.", "Up to 10 eV, the mean ε₂, smoothed, has peaks of 5.0 at 6.2 eV and 5.4 at 8.3 eV.", "Sunlight (AM1.5G) offers 3.0 mA/cm² above the band gap of 2.81 eV, of which a film 500 nm thick on a mirror, with no reflection at its front, absorbs 0.1 by direct transitions. With only the radiative loss of a perfect absorber with that gap, a film's efficiency would be 0.3%. With so indirect a gap a real film also absorbs with a phonon's help, as silicon does, and could be far more efficient.", "The remaining notes are on the crystal's structure and ground state.", "Learned potentials relaxed some other structures of this formula and put them higher, and DFT didn't calculate them, so one may still be lower."]}, "run_times": {"this_property": ["HSE06 single point with band energies (16 atoms, 54 k-points, bands at 1 k-point): 28 s on 16 vCPUs (AMD EPYC).", "r²SCAN single point with independent-particle optics, 2 runs (16 atoms, 96 k-points): 19 s (1 k-point for the optics, 25 empty bands) and 4.8 min (44 empty bands) on 4 vCPUs (AMD EPYC).", "Together these used 28 vCPU-minutes."]}}